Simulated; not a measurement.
{"formula": "Nb2C", "space_group": "P-3m1", "property": "surface energy and work function", "of": {"face": "(0 0 0 1)", "termination": "Nb, with C at 1.25 Å beneath it as cut"}, "method": {"name": "r²SCAN on a slab", "program": "dft", "known_error": "In our r²SCAN tests, work functions were 0.2 eV too low on average and up to 0.7 (37 faces of 16 crystals), and five elements' mean surface energies within 21% of measurement; compounds' are untested."}, "notes": ["The surface stress is rough: in our test on one face of a metal, it went from 0.8 to 1.9 N/m with the mesh and the thickness.", "The cut breaks 35.3 Nb–Nb (3.08 Å) bonds per nm², for the two new faces together.", "The slab is bare and stoichiometric. A learned potential (PET-OMat) chose its cut and starting positions, from which r²SCAN relaxed it. A reconstruction may have been missed, and no other thickness was tried.", "The remaining notes are on the crystal's structure and ground state.", "A real form can lie above another if it is made at high pressure or temperature. DFT can also misrank two forms, as r²SCAN puts rutile above anatase, and hcp Co above bcc."], "caution": "The crystal's structure or ground state is in some doubt; see the notes after the results.", "structure": {"cell": {"a": 3.133, "c": 4.983}, "sites": [["Nb", "2d", "1/3", "2/3", 0.2504], ["C", "1a", 0, 0, 0]], "relaxed_in": "r²SCAN", "starting_structure": "a calculated one from the Materials Project", "slab": {"atoms": 9, "thickness_A": 14.9, "surface_cell": {"a": 3.13, "b": 3.13, "gamma": 120.0}}}, "values": {"surface_energy_J_per_m2": 2.62, "work_function_eV": 4.62, "tensile_surface_stress_averaged_over_directions_N_per_m": 2.1, "outer_atoms_move_out_from_slab_middle_A": {"Nb": -0.03}}, "ground_state": {"method": "r²SCAN", "program": "dft", "energy_above_hull_meV_per_atom": 11, "magnetic_order": "none"}, "notes_on_the_results": {"notes": ["The remaining notes are on the crystal's structure and ground state.", "The crystal lies 11 meV per atom above another structure of this formula, one from the Materials Project in space group Pnma."]}, "run_times": {"this_property": ["The learned potential PET-OMat, first guess at the structure, which DFT may not use (3 atoms): 9 s on 4 vCPUs (Intel Xeon).", "The learned potential PET-OMat, screening and relaxations of candidate slabs, 3 runs (at most 112 atoms): from 19 s (1 face) to 83 s (12 faces) on 16 vCPUs (AMD EPYC), summing to 2.3 min.", "r²SCAN relaxation in a fixed cell (9 atoms, 144 k-points, cell with vacuum, 4 steps): 13 s on 4 vCPUs (AMD EPYC).", "r²SCAN relaxation in a fixed cell, 2 runs (cell with vacuum): 24 s (18 atoms, 96 k-points, 7 steps) and 29 s (21 atoms, 84 k-points, 6 steps) on 16 vCPUs (AMD EPYC).", "r²SCAN single point, 4 runs: from 12 s (3 atoms, 4,536 k-points) to 35 s (3 atoms, 5,040 k-points) on 4 vCPUs (AMD EPYC), summing to 93 s.", "r²SCAN single point, 2 runs (cell with vacuum): 21 s (18 atoms, 198 k-points) and 34 s (21 atoms, 180 k-points) on 16 vCPUs (AMD EPYC).", "Together these used 73 vCPU-minutes.", "These runs were for 3 cuts of its faces together."]}}